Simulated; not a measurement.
{"formula": "Ti1.476Zr0.524Cu", "space_group": "I4/mmm", "property": "random alloy", "of": {"alloy": "(Ti1-xZrx)2Cu", "x": 0.262}, "method": {"name": "r²SCAN on a special quasirandom cell of 63 atoms, at 0 K and without the entropy of mixing", "program": "The DFT code, and icet 4.0 for the arrangement", "known_error": "We have no test on such alloys, and in our tests on eight alloys of two metals, the mixing energy missed the measured or fitted one by 17 meV per atom on average, and by 48 in Cu–Au."}, "notes": ["Neither end member was found to have moments, and the cell was calculated without spin.", "The formation energy is relative to ω-Ti (lower in r²SCAN than its usual form), ω-Zr (lower in r²SCAN than its usual form) and fcc Cu.", "Our list of phases has no other structure of this formula, so none was compared."], "structure": {"cell": {"a": 3.014, "c": 10.76}, "sites": [[{"Ti": 0.738, "Zr": 0.262}, "4e", 0, 0, 0.3411], ["Cu", "2a", 0, 0, 0]], "relaxed_in": "r²SCAN", "starting_structure": "one between the relaxed Ti2Cu and Zr2Cu, both begun in the structure of Ti2Cu, which is a calculated one from the Materials Project"}, "values": {"mixing_energy_meV_per_atom": 27.7, "interaction_parameter_eV_per_shared_site": 0.215, "formation_energy_eV_per_atom": -0.092, "density_g_per_cm3": 6.18, "volume_Å3_per_atom": 16.29, "volume_above_vegards_law_percent": 0.4}, "ground_state": {"method": "r²SCAN", "program": "dft", "energy_above_hull_meV_per_atom": 28}, "notes_on_the_results": {"notes": ["The mixing energy takes the end members on the cell's own k-points, and would be 27.6 meV per atom with them on their usual meshes. In our tests on small cells of metals, the k-points left errors of up to 4 meV per atom in the mixing energy.", "The structure is the supercell's average, in Ti2Cu's symmetry, and the atoms lie up to 0.29 Å from its sites. A learned potential took the relaxation's first steps, and DFT finished it."]}, "run_times": {"this_property": ["r²SCAN single point, 9 runs (3 atoms): from 3 s (243 k-points, spin-polarised) to 32 s (2,520 k-points) on 4 vCPUs (AMD EPYC), summing to 64 s.", "r²SCAN single point, 2 runs: 18 s (3 atoms, 2,520 k-points) and 6.1 min (63 atoms, 120 k-points) on 16 vCPUs (AMD EPYC).", "r²SCAN relaxation, 2 runs (3 atoms, 800 k-points, 6 steps): 6 to 8 s each on 4 vCPUs (AMD EPYC).", "r²SCAN relaxation, 3 runs (5 steps): from 10 s (3 atoms, 3,888 k-points) to 5.6 min (63 atoms, 48 k-points) on 16 vCPUs (AMD EPYC), summing to 6.0 min.", "r²SCAN single point with band energies, 2 runs (3 atoms): 8 s (1,125 k-points, bands at 387 k-points) and 9 s (800 k-points, bands at 313 k-points) on 4 vCPUs (AMD EPYC).", "The learned potential PET-MAD, first guess at the structure, which DFT may not use (3 atoms): 10 s on 4 vCPUs (AMD EPYC).", "The learned potential PET-MAD, relaxations of the shaken end members, with the choice of their supercell (63 atoms): 26 s on 4 vCPUs (Intel Xeon).", "icet and the learned potential PET-MAD, search for a special quasirandom structure, and its relaxation to start DFT from (63 atoms): 36 s on 4 vCPUs (AMD EPYC).", "Together these used 3.5 vCPU-hours.", "Its runs, timed or not, include those on its pure end members."]}}